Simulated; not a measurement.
{"formula": "Ni2Pd2SnSi", "space_group": "P4mm", "property": "Bader charges", "method": {"name": "r²SCAN, with Bader's analysis of the density", "program": "our DFT code", "known_error": "In our tests on over 100 crystals, our DFT code's and VASP's mean charges of an element differed by 0.01 e in the median, and by about 0.3 e at most, in perchlorates, where our DFT code's match a calculation with all the electrons."}, "notes": ["Sites are numbered by element in the order of the structure's list, and are given only where an element's atoms differ by 0.05 e or more.", "A Bader charge is not an oxidation state: in a salt it's usually smaller, and in an alloy it also counts how the atoms share the space.", "Our own script averages the atoms' charges, and gives any maximum of the density on a bond between two like atoms of a non-metal or metalloid to those atoms.", "Electrons between the atoms, as in an electride, count as an atom's unless the density has a maximum there.", "The values leave out spin–orbit coupling."], "structure": {"cell": {"a": 3.623, "c": 6.515}, "sites": [["Ni", "2c", 0.5, 0, 0], ["Pd", "1a", 0, 0, 0.3147], ["Pd", "1b", 0.5, 0.5, 0.5716], ["Sn", "1a", 0, 0, 0.7242], ["Si", "1b", 0.5, 0.5, 0.211]], "relaxed_in": "r²SCAN", "starting_structure": "a calculated one from the Open Quantum Materials Database"}, "values": {"mean_charges_e": {"Ni": -0.26, "Pd": -0.36, "Sn": 0.51, "Si": 0.73}, "charges_of_unlike_sites_e": {"Pd1": -0.24, "Pd2": -0.48}, "mean_basin_volumes_Å3": {"Ni": 11.9, "Pd": 17.2, "Sn": 16.6, "Si": 10.6}}, "ground_state": {"method": "r²SCAN", "program": "our DFT code", "energy_above_hull_meV_per_atom": 69, "magnetic_order": "none"}, "run_times": {"this_property": ["Our DFT code, r²SCAN single point with Bader charges (6 atoms, 980 k-points): 39 s on 4 vCPUs (AMD EPYC)."]}}